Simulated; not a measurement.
{"series": "dissociative adsorption, as the reaction changes (crystal: GaN; face: (10-10); cover of the other sites: none; strain: strained by −1.5% in its plane; at two bonded surface atoms (bare Ga and bare N))", "what_changes": "the reaction", "about": "These values are gathered from the members' own records, and the series may have further members that aren't given here. A pair of members is compared in the methods that have both. The methods disagree on it if two put it in opposite orders, each by more than any stated margin, and it's otherwise too close to tell if one is within that margin. Signs are counted likewise. A percentage is null where the mean size is within the margin. Agreement between methods doesn't show that they're right.", "quantities": [{"quantity": "the adsorption energy, in eV", "methods_and_checks": ["Plane-wave PAW DFT on slabs in the DFT code, with no zero-point terms. A learned potential proposed the structures, r²SCAN+rVV10 converged them, and any other method is a single point on those. This sort of step missed our check against measurements. Against 3 measured activation energies of hydrides' and HCl's sticking on Si(001) and Ge(001), with zero-point terms added and the lowest of our mechanisms for each, r²SCAN+rVV10 was off by 0.33 eV on average (98% of their mean size), and too low in each. On the same structures the error was 0.26 eV (77%) in HSE06-D3(BJ), 0.21 eV (62%) in rev-vdW-DF2, 0.19 eV (57%) in RPBE. An apparent activation energy of sticking is only a rough measure of the saddle's energy from the gas. RPBE has no dispersion term, so can put a state that dispersion binds, as it does a large adsorbed molecule, far too high. The methods' agreement is therefore also counted without it."], "members": [{"member": "Ga(CH₃)₃(g) → Ga(CH₃)₂* + CH₃*", "r²SCAN+rVV10": -1.75, "HSE06-D3(BJ)": -1.88, "rev-vdW-DF2": -1.43, "RPBE": -0.21, "ωB97M-V": -1.82}, {"member": "NH₃(g) → NH₂* + H*", "note": "Its own record lists a doubt. In its lowest product a fragment is also bonded to a further atom of the surface, and other members may have missed such a form.", "r²SCAN+rVV10": -1.71, "HSE06-D3(BJ)": -1.7, "rev-vdW-DF2": -1.56, "RPBE": -1.08, "ωB97M-V": -1.67}], "agreement": {"margin": 0.03, "all methods but RPBE": {"on_each_member's_sign": {"agree": 2, "disagree": 0}, "on_each_pair's_order": {"agree": 0, "disagree": 1}}, "all methods": {"on_each_member's_sign": {"agree": 2, "disagree": 0}, "on_each_pair's_order": {"agree": 0, "disagree": 1}}, "HSE06-D3(BJ) against r²SCAN+rVV10": {"on_each_member's_sign": {"agree": 2, "disagree": 0}, "on_each_pair's_order": {"agree": 1, "disagree": 0}, "mean_difference": -0.06, "mean_absolute_difference_as_percent_of_the_mean_size": 4.0, "mean_absolute_difference_in_changes_between_members_as_percent_of_their_mean_size": 350.0}, "rev-vdW-DF2 against r²SCAN+rVV10": {"on_each_member's_sign": {"agree": 2, "disagree": 0}, "on_each_pair's_order": {"agree": 0, "disagree": 1}, "mean_difference": 0.235, "mean_absolute_difference_as_percent_of_the_mean_size": 13.6, "mean_absolute_difference_in_changes_between_members_as_percent_of_their_mean_size": 425.0}, "ωB97M-V against r²SCAN+rVV10": {"on_each_member's_sign": {"agree": 2, "disagree": 0}, "on_each_pair's_order": {"agree": 1, "disagree": 0}, "mean_difference": -0.015, "mean_absolute_difference_as_percent_of_the_mean_size": 3.2, "mean_absolute_difference_in_changes_between_members_as_percent_of_their_mean_size": 275.0}, "RPBE against r²SCAN+rVV10": {"on_each_member's_sign": {"agree": 2, "disagree": 0}, "on_each_pair's_order": {"agree": 0, "disagree": 1}, "mean_difference": 1.08, "mean_absolute_difference_as_percent_of_the_mean_size": 62.7, "mean_absolute_difference_in_changes_between_members_as_percent_of_their_mean_size": 2275.0}}}, {"quantity": "the reaction energy, in eV", "methods_and_checks": ["Plane-wave PAW DFT on slabs in the DFT code, with no zero-point terms. A learned potential proposed the structures, r²SCAN+rVV10 converged them, and any other method is a single point on those. This sort of step missed our check against measurements. Against 3 measured activation energies of hydrides' and HCl's sticking on Si(001) and Ge(001), with zero-point terms added and the lowest of our mechanisms for each, r²SCAN+rVV10 was off by 0.33 eV on average (98% of their mean size), and too low in each. On the same structures the error was 0.26 eV (77%) in HSE06-D3(BJ), 0.21 eV (62%) in rev-vdW-DF2, 0.19 eV (57%) in RPBE. An apparent activation energy of sticking is only a rough measure of the saddle's energy from the gas. RPBE has no dispersion term, so can put a state that dispersion binds, as it does a large adsorbed molecule, far too high. The methods' agreement is therefore also counted without it."], "members": [{"member": "Ga(CH₃)₃(g) → Ga(CH₃)₂* + CH₃*", "r²SCAN+rVV10": -2.63, "HSE06-D3(BJ)": -2.77, "rev-vdW-DF2": -2.33, "RPBE": -1.21, "ωB97M-V": -2.72}, {"member": "NH₃(g) → NH₂* + H*", "note": "Its own record lists a doubt. In its lowest product a fragment is also bonded to a further atom of the surface, and other members may have missed such a form.", "r²SCAN+rVV10": -2.36, "HSE06-D3(BJ)": -2.34, "rev-vdW-DF2": -2.18, "RPBE": -1.7, "ωB97M-V": -2.39}], "agreement": {"margin": 0.03, "all methods but RPBE": {"on_each_member's_sign": {"agree": 2, "disagree": 0}, "on_each_pair's_order": {"agree": 1, "disagree": 0}}, "all methods": {"on_each_member's_sign": {"agree": 2, "disagree": 0}, "on_each_pair's_order": {"agree": 0, "disagree": 1}}, "HSE06-D3(BJ) against r²SCAN+rVV10": {"on_each_member's_sign": {"agree": 2, "disagree": 0}, "on_each_pair's_order": {"agree": 1, "disagree": 0}, "mean_difference": -0.06, "mean_absolute_difference_as_percent_of_the_mean_size": 3.2, "mean_absolute_difference_in_changes_between_members_as_percent_of_their_mean_size": 59.3}, "rev-vdW-DF2 against r²SCAN+rVV10": {"on_each_member's_sign": {"agree": 2, "disagree": 0}, "on_each_pair's_order": {"agree": 1, "disagree": 0}, "mean_difference": 0.24, "mean_absolute_difference_as_percent_of_the_mean_size": 9.6, "mean_absolute_difference_in_changes_between_members_as_percent_of_their_mean_size": 44.4}, "ωB97M-V against r²SCAN+rVV10": {"on_each_member's_sign": {"agree": 2, "disagree": 0}, "on_each_pair's_order": {"agree": 1, "disagree": 0}, "mean_difference": -0.06, "mean_absolute_difference_as_percent_of_the_mean_size": 2.4, "mean_absolute_difference_in_changes_between_members_as_percent_of_their_mean_size": 22.2}, "RPBE against r²SCAN+rVV10": {"on_each_member's_sign": {"agree": 2, "disagree": 0}, "on_each_pair's_order": {"agree": 0, "disagree": 1}, "mean_difference": 1.04, "mean_absolute_difference_as_percent_of_the_mean_size": 41.7, "mean_absolute_difference_in_changes_between_members_as_percent_of_their_mean_size": 281.5}}}]}